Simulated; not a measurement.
{"formula": "LaNiPdAl", "space_group": "P-3m1", "property": "optical response and colour of a metal", "method": {"name": "r²SCAN", "program": "dft", "known_error": "In our tests on 21 metals, its reflectance near 633 nm missed the measured one by 4 percentage points in the median, but by 19 to 28 in copper, TiN and AuAl₂, and in an earlier test by 38 in VN."}, "notes": ["The spectrum is that of independent particles, without local fields or spin–orbit coupling. The free electrons' damping isn't calculated, but taken as 0.1 eV. The transitions between bands are smeared by 0.1 eV, and their lifetimes, which would smooth peaks and dips, are left out.", "A reflectance is a flat surface's at normal incidence, and the colour is that of its mirror reflection in daylight. They and ε are means over polarisations. The film is free-standing and has that mean ε, and the sunlight is AM1.5G. The sphere is far smaller than the wavelength, and a value for a range is a mean over photon energy. The dip is the lowest clear local minimum from 390 to 750 nm, and its place is only rough.", "r²SCAN misplaces the f levels of La, so the transitions from or to them are unreliable.", "The lowest plasmon is taken as the first energy at which ε₁ rises through zero with an ε₂ under 2, or under 5 if that zero is sharp. The strongest peak of energy loss can lie far higher. Over 8 eV ε₁ often grazes zero, so the plasmon can be many eV wide, and another zero could have counted. Its energy hasn't been tested against measurement."], "structure": {"cell": {"a": 4.297, "c": 9.858}, "sites": [["La", "2d", "1/3", "2/3", 0.2372], ["Ni", "2d", "1/3", "2/3", 0.9596], ["Pd", "2d", "1/3", "2/3", 0.5662], ["Al", "1a", 0, 0, 0], ["Al", "1b", 0, 0, 0.5]], "relaxed_in": "r²SCAN", "starting_structure": "a calculated one from the Open Quantum Materials Database"}, "values": {"unscreened_plasma_energy_of_free_electrons_eV": 4.37, "least_unscreened_plasma_energy_over_polarisations_eV": 3.26, "polarisation_of_plasmon_and_onset": "across c", "lowest_plasmon_eV": 12.12, "interband_onset_eV": null, "reflectance_percent": {"450 nm": 44, "550 nm": 53, "633 nm": 50, "650 nm": 51}, "permittivity_at_633_nm": {"ε1": -0.85, "ε2": 13}, "dip_in_reflectance": {"wavelength_nm": 470, "reflectance_percent": 42}, "interband_ε2": {"0.5 eV": 88, "0.75 eV": 43, "1 eV": 25, "1.25 eV": 18, "1.5 eV": 15, "2 eV": 14, "3 eV": 12, "5 eV": 5.9}, "plasmonic_quality_−ε1/ε2_at_633_nm": 0.06, "colour_CIELAB": {"L*": 77, "a*": -1, "b*": 7, "C*": 7}, "sunlight_absorbed_by_an_opaque_piece_percent": 40, "daylight_through_a_10_nm_film_percent": 33, "width_of_hyperbolic_range_eV": 0.0, "absorption_of_a_small_sphere_in_water_um2_per_um3": {"400 to 700 nm": 20, "700 to 1350 nm": 6.7}, "mean_interband_ε2_from_800_to_2500_nm": 33}, "ground_state": {"method": "r²SCAN", "program": "dft", "energy_above_hull_meV_per_atom": 71, "magnetic_order": "none"}, "notes_on_the_results": {"notes": ["The free electrons' plasma energy is 4.37 eV (4.8 across c and 3.3 along c). The plasmon is given for light polarised across c, where the crystal conducts best. That polarisation's ε₁ first rises through zero at 2.59 eV, but with an ε₂ of 9.7 that is too damped to count as a plasmon. The lowest zero that is sharp, or has little loss, is the plasmon at 12.12 eV.", "For light polarised across c, the ε₂ of the transitions between bands is already over 1 at 0.3 eV, the lowest energy that is looked at, so no onset is given. A clear window, in which it stays under 1 just above the plasmon, is looked for only where the plasmon lies under 5 eV.", "At 633 nm, by axis, ε is −3.4 + 12i across c and 4.2 + 16i along c. Depending on the polarisation, it reflects 52% across c and 46% along c, a contrast of 6 points.", "The absorption of a small sphere of it in water has no strong, clear peak between 0.5 and 5 eV, but rises to 75 μm² per μm³ by 5 eV. The sphere's plasmon needs ε₁ near −3.5 and a small ε₂.", "From 1.39 eV to 2.19 eV, ε₁ is negative for one polarisation and positive for another, and that is the widest of several such stretches. But to count as hyperbolic it has to be larger in size than ε₂ in both, and no such range is 0.05 eV wide. Within that stretch it comes nearest at 1.96 eV, where ε is −3.4 + 12i across c and 4.2 + 16i along c."]}, "run_times": {"this_property": ["r²SCAN single point with independent-particle optics (8 atoms, 450 k-points, 142 bands, k·p interpolation between the k-points): 95 s on 4 vCPUs (AMD EPYC)."]}}